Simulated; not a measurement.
{"series": "Co(Me-amd)2* → Co(Me-amd)* + Me-amd* (Me-amd is N,N'-dimethylacetamidinate, C4H9N2) on CoSi(100)", "what_changes": "the layer that covers the face", "about": "These values are gathered from the members' own records, and the series may have further members that aren't given here. A pair of members is compared in the methods that have both. The methods disagree on it if two put it in opposite orders, each by more than any stated margin, and it's otherwise too close to tell if one is within that margin. Signs are counted likewise. A percentage is null where the mean size is within the margin. Agreement between methods doesn't show that they're right.", "quantities": [{"quantity": "the top above the free molecule, in eV", "methods_and_checks": ["Plane-wave PAW DFT. rev-vdW-DF2 made the structures and vibrations, from starts that learned potentials proposed, and r²SCAN+rVV10, optB88-vdW and RPBE are single points on those structures. optB88-vdW is close kin to rev-vdW-DF2, so their agreement shows little. RPBE has no dispersion, so it binds large fragments too weakly, to the slab and to each other. A star marks what is adsorbed. Energies are electronic, with no zero-point energy unless they say so. PET-MAD ran with D3 dispersion. A covered cell keeps its whole layer, and no barrier to getting through that is counted. Against 15 barriers of small molecules on Ru, Rh, Ir and NiAl, derived from measurements (three are those of functionals that match molecular beams, one of them RPBE), the mean absolute error was 0.41 eV (46% of the mean size) in rev-vdW-DF2, 0.50 (55%) in r²SCAN+rVV10, 0.35 (39%) in optB88-vdW and 0.16 (18%) in RPBE. On average rev-vdW-DF2 put the 7 from the gas 0.56 eV (77%) too low, the 5 splittings on the surface 0.29 eV (31%) too low and the 3 recombinations 0.28 eV (22%) too high. In rev-vdW-DF2, 29 differences between them of over 0.2 eV (0.87 on average) were 58% off, and 86% had the right sign. So rev-vdW-DF2 missed our pass mark (0.2 eV and 25%, with differences under 50% off and 85% right in sign). RPBE met it. Trends between faces are barely tested. No measured case had a halogen, a precursor or a large ligand, or was on Mo or a silicide. That check is of clean faces. Among spectators only two values were checked, water's binding among O on Ru and CO's barrier to burning among O on Rh (with 0.44 of a layer, against the measured 0.5), and the mean absolute error was 0.18 eV (20% of the mean size) in rev-vdW-DF2, 0.33 (37%) in r²SCAN+rVV10, 0.18 (21%) in optB88-vdW and 0.27 (30%) in RPBE. These are too few for a pass."], "members": [{"member": "none", "note": "The reactants are still whole on both sides of this saddle, so it only changes how they're bound. ", "rev-vdW-DF2": -3.29, "optB88-vdW": -3.32, "RPBE": -0.67, "r²SCAN+rVV10": -3.35}, {"member": "Me-amd*, 4 in the cell, or 2.6 a nm² (Me-amd is N,N'-dimethylacetamidinate, C4H9N2)", "note": "Its own record lists doubts. ", "rev-vdW-DF2": -0.33, "optB88-vdW": -0.65, "RPBE": 4.65}, {"member": "I*, 6 in the cell, or 3.8 a nm²", "note": "Its own record lists doubts.", "rev-vdW-DF2": -3.56, "optB88-vdW": -3.79, "RPBE": -0.02}, {"member": "CH3*, 8 in the cell, or 5.1 a nm²", "note": "On the lowest proposed path DFT couldn't converge this step's saddle, so the barrier is only an estimate, which may be too high or too low. Its own record lists doubts.", "rev-vdW-DF2": -2.55, "r²SCAN+rVV10": -2.36, "optB88-vdW": -2.86, "RPBE": 0.83}, {"member": "Cl*, 10 in the cell, or 6.4 a nm²", "note": "On the lowest proposed path DFT found no saddle, and its products relaxed straight back to the reactants. The path may rise further, so the barrier is a lower bound for it. Its own record lists doubts.", "r²SCAN+rVV10": -2.34, "optB88-vdW": -2.31, "RPBE": 2.11}, {"member": "H*, 16 in the cell, or 10.2 a nm²", "note": "On the lowest proposed path DFT found no saddle, and its products relaxed straight back to the reactants. The path may rise further, so the barrier is a lower bound for it. Its own record lists doubts.", "rev-vdW-DF2": -2.64, "optB88-vdW": -2.62, "RPBE": -0.28}, {"member": "Si*, 22 in the cell, or 14.1 a nm²", "note": "The saddle's mode hardly changes the reacting Co–N distance, so it's mainly another motion, such as a turn, a slide or an approach to the slab. Its own record lists doubts.", "rev-vdW-DF2": -2.84, "r²SCAN+rVV10": -2.61, "optB88-vdW": -2.93, "RPBE": -0.16}, {"member": "Co*, 32 in the cell, or 20.5 a nm²", "note": "Its own record lists doubts.", "optB88-vdW": -3.81, "RPBE": -0.91}]}]}